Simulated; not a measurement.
{"formula": "ZrVFe", "space_group": "Amm2", "property": "Bader charges", "method": {"name": "r²SCAN, with Bader's analysis of the density", "program": "our DFT code", "known_error": "In our tests on over 100 crystals, our DFT code's and VASP's mean charges of an element differed by 0.01 e in the median, and by about 0.3 e at most, in perchlorates, where our DFT code's match a calculation with all the electrons."}, "notes": ["Sites are numbered by element in the order of the structure's list, and are given only where an element's atoms differ by 0.05 e or more.", "A Bader charge is not an oxidation state: in a salt it's usually smaller, and in an alloy it also counts how the atoms share the space.", "Our own script averages the atoms' charges, and gives any maximum of the density on a bond between two like atoms of a non-metal or metalloid to those atoms.", "Electrons between the atoms, as in an electride, count as an atom's unless the density has a maximum there.", "The remaining notes are on the crystal's structure and ground state.", "r²SCAN puts the magnetic metals Cr, Fe and Co too low in energy beside many of their compounds, so one that has been made can seem unstable, most of all where that element is among its competing phases.", "r²SCAN can give a metal moments that are too large, or that the real one lacks, and can choose the wrong order.", "r²SCAN's large moments on V made several metals' volumes over 5% too large in our tests."], "structure": {"cell": {"a": 8.398, "b": 5.122, "c": 8.799}, "sites": [["Zr", "4c", 0.1941, 0, 0], ["Zr", "4c", 0.314, 0, 0.3313], ["V", "2a", 0, 0, 0.4958], ["V", "2b", 0.5, 0, 0.8245], ["V", "4d", 0, 0.2475, 0.2491], ["Fe", "4c", 0.2516, 0, 0.663], ["Fe", "4e", 0.5, 0.2489, 0.0761]], "relaxed_in": "r²SCAN", "starting_structure": "a calculated one from the Alexandria database"}, "values": {"mean_charges_e": {"Zr": 1.18, "V": -0.12, "Fe": -1.06}, "charges_of_unlike_sites_e": {"V1": -0.24, "V2": 0.24, "V3": -0.23, "Fe1": -1.22, "Fe2": -0.9}, "mean_basin_volumes_Å3": {"Zr": 15.3, "V": 14.9, "Fe": 17.1}}, "ground_state": {"method": "r²SCAN", "program": "our DFT code", "energy_above_hull_meV_per_atom": 10, "magnetic_order": "antiferromagnetic"}, "notes_on_the_results": {"notes": ["The remaining notes are on the crystal's structure and ground state.", "The crystal lies 10 meV per atom above another structure of this formula, one from Alexandria in space group Imma."]}, "run_times": {"this_property": ["Our DFT code, r²SCAN single point with Bader charges (24 atoms, 256 k-points, spin-polarised): 5.0 min on 16 vCPUs (Intel Xeon)."]}}